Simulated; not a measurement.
{"formula": "Na3LiHf2O6", "space_group": "C2/m", "property": "relaxed structure and formation energy", "method": {"name": "r²SCAN", "program": "dft", "known_error": "On oxides and halides in our tests, it missed measured formation enthalpies by 0.07 eV per atom and volumes by 1% on average. Its competing phases and elements may have used any of our builds. Put on one zero, their energies agreed within 0.13 meV per atom in nine of ten, but about one magnetic run in fifty ended in another state."}, "notes": ["A learned potential took the relaxation's first steps, and DFT finished it. No distortion of lower symmetry was looked for, except any that an order of spins or orbitals brings, so the crystal may be unstable against one.", "The values with spin–orbit coupling rest on a further run, with no atom moved. All the others leave it out.", "The hull is built from a list of measured and predicted phases of these elements, in the same method. Most of those were relaxed by a learned potential and then loosely by DFT, which in a few left the potential's cell as it was.", "In our tests the cohesive energies of 22 transition metals missed by 0.4 eV per atom on average, and a compound carries its elements' errors in proportion.", "A label such as Na1 counts that element's sites, in the structure's order.", "The formation energy is relative to bcc Na, bcc Li, hcp Hf and O₂ molecules.", "Our list of phases has no other structure of this formula, so none was compared.", "The gap in r²SCAN is typically 20 to 30% too narrow, by our tests."], "values": {"formation_energy_eV_per_atom": -2.884, "energy_above_hull_meV_per_atom": 4, "cohesive_energy_eV_per_atom": 5.77, "band_gap_eV": 5.42, "gap_is_direct": false, "least_direct_gap_eV": 5.5, "density_g_per_cm3": 6.24, "volume_Å3_per_atom": 11.73, "magnetic_order": "none", "formation_energy_with_spin_orbit_eV_per_atom": -2.882, "band_gap_with_spin_orbit_eV": 5.38, "least_direct_gap_with_spin_orbit_eV": 5.48, "dimensions_of_bonding": 3, "is_polar": false, "nearest_neighbours_Å": {"Hf–O": 2.09, "Li–O": 2.26, "Na–O": 2.31}, "neighbours": {"Na1": "6 O (2 at 2.31 and 4 at 2.46 Å) [NaO₆ octahedron, angles 80 to 100°]", "Na2": "6 O (2 at 2.37, 2 at 2.40 and 2 at 2.47 Å) [NaO₆ octahedron, angles 78 to 103°]", "Li": "6 O at 2.26 Å [LiO₆ octahedron, angles 83 to 97°]", "Hf": "6 O (2 at 2.09 and 4 at 2.10 Å) [HfO₆ octahedron, angles 82 to 94°]", "O1": "2 Hf at 2.10 Å, 1 Li at 2.26 Å and 3 Na (1 at 2.31 and 2 at 2.40 Å)", "O2": "2 Hf at 2.09 and 2.10 Å, 1 Li at 2.26 Å and 3 Na (1 at 2.37, 1 at 2.46 and 1 at 2.47 Å)"}, "shortest_distances_of_other_pairs_Å": {"Na–Na": 2.98, "Li–Hf": 3.15, "Hf–Hf": 3.16, "Na–Li": 3.22, "Na–Hf": 3.27}, "lowest_mixture_of_other_formulas": [{"formula": "Na2HfO3", "space_group": "C2/c", "share_of_atoms": 0.75, "formation_energy_eV_per_atom": -2.848, "structure_is_by_analogy": true}, {"formula": "Li2HfO3", "space_group": "C2/c", "share_of_atoms": 0.25, "formation_energy_eV_per_atom": -3.007, "structure_is_from": "the Materials Project"}], "energy_above_that_mixture_meV_per_atom": 4}, "structure": {"cell": {"a": 5.485, "b": 9.483, "c": 5.713, "beta": 108.71}, "sites": [["Na", "2a", 0, 0, 0], ["Na", "4g", 0, 0.3431, 0], ["Li", "2d", 0, 0.5, 0.5], ["Hf", "4h", 0, 0.1675, 0.5], ["O", "4i", 0.2127, 0, 0.7097], ["O", "8j", 0.2491, 0.3211, 0.7096]], "relaxed_in": "r²SCAN", "before_relaxation": {"source": "a calculated one from the Alexandria database", "space_group": "C2/m", "cell": {"a": 5.524, "b": 9.551, "c": 5.794, "beta": 108.63}, "sites": [["Na", "2a", 0, 0, 0], ["Na", "4g", 0, 0.3426, 0], ["Li", "2d", 0, 0.5, 0.5], ["Hf", "4h", 0, 0.1674, 0.5], ["O", "4i", 0.2104, 0, 0.7079], ["O", "8j", 0.2492, 0.3203, 0.7072]]}}, "notes_on_the_results": {"notes": ["Through its 6 O, each Na shares edges with 6 Na, 2 Li and 4 Hf, and corners with 2 Li and 4 Hf. Through its 6 O, Li shares edges with 6 Na and 6 Hf, and corners with 6 Na. Through its 6 O, Hf shares edges with 6 Na, 3 Li and 3 Hf, and corners with 6 Na.", "The relaxed crystal is itself among the listed phases, one from Alexandria.", "No moments survive from a start with parallel spins.", "The band gap is indirect, from Γ to the zone-boundary point k = (0, 1, 0). The least direct gap lies at the zone-boundary point k = (0, 1, 0). Here k is in the reciprocal axes of the conventional cell."]}, "run_times": {"relaxation_and_ground_state": ["The learned potential PET-MAD, first guess at the structure, which DFT may not use (12 atoms): 11 s on 4 vCPUs (Intel Xeon).", "r²SCAN single point, 3 runs (12 atoms): from 6 s (45 k-points) to 16 s (256 k-points) on 4 vCPUs (Intel Xeon), summing to 35 s.", "r²SCAN relaxation (12 atoms, 80 k-points, 5 steps): 11 s on 4 vCPUs (Intel Xeon).", "r²SCAN single point with band energies (12 atoms, 80 k-points, bands at 150 k-points): 7 s on 16 vCPUs (Intel Xeon).", "r²SCAN single point with band energies (12 atoms, 80 k-points, bands at 10 k-points): 6 s on 4 vCPUs (AMD EPYC).", "r²SCAN+SOC single point with band energies (12 atoms, 45 k-points, bands at 11 k-points): 10 s on 16 vCPUs (Intel Xeon).", "Together these used 8.7 vCPU-minutes."]}}